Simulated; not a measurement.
{"property": "adsorption energy beyond DFT", "adsorbate": "SiMe3(OMe)", "adsorbate_name": "methoxytrimethylsilane", "adsorbate_formula": "C4H12OSi", "surface": "bare W(110)", "series": ["Adsorption of trimethylsilyl compounds, Me3SiX, on bare W(110), changing the group X", "Adsorption of SiMe3(OMe) on the close-packed faces of bare metals, changing the metal", "Adsorption of SiMe3(OMe) on the metals, nitrides and oxides that meet in selective deposition, changing the surface"], "definition": "The energy of the slab with one adsorbate, less those of the relaxed clean slab and the free adsorbate, so that a negative one means binding. It has no zero-point, thermal or spin–orbit term.", "slab": "The slab was cut from the bulk crystal, with 4 atomic layers. The lowest 2 are held at the bulk's places. Its cell has 64 W, and one adsorbate on one side, which is 0.88 per nm².", "structures": "A value beyond DFT is from single points on r²SCAN+rVV10's lattice and structures, and not at its own minimum. The structure with the adsorbate is the lowest found in which it stays whole, from poses that learned potentials proposed. Its O is bonded to 1 W of the surface.", "methods": {"RPA": "Exact exchange and the RPA's correlation on PBEsol's orbitals, with PAW, cutoffs of 570 eV for the orbitals and 200 eV for the response, and the DFT code's own corrections for that cutoff and for the mesh. It takes the whole slab, without spin, in a cell 26 Å high, with a shifted 2×2 mesh, and the free adsorbate in a box. The slab has Fermi–Dirac smearing of 0.1 eV.", "the functionals": "Plane-wave PAW DFT, with a dipole correction and Gaussian smearing of 0.2 eV, extrapolated to none. r²SCAN+rVV10 relaxed the slabs at a cutoff of 570 eV with a Γ-centred 3×3 mesh. rev-vdW-DF2 and vdW-DF2 each relaxed the lowest structure and its references again, with no search of its own (so a looser form may be lower in it) and with the slab scaled to its own lattice, at 510 eV (570 for vdW-DF2). The free adsorbate is in a box, at Γ with 0.01 eV of smearing, relaxed from a conformer that the learned potential OrbMol chose. The DFT code's cutoffs are the middle of a smooth edge, and its single points have its search for lower electronic states. The slab's runs have no spin."}, "known_errors": {"beyond DFT": "This sort of face and adsorbate is unchecked against measurements. Against 16 measured energies of NH₃ and small organic molecules on Cu, Ag, Au and Pt, RPA erred by 0.12 eV (18%) on average, and missed our marks for changes between like cases; r²SCAN+rVV10 erred by 0.22 eV (31%) in the same cases. In tests of convergence alone, a finer mesh or a higher response cutoff moved the RPA by 0.01 eV (1%) on average.", "the functionals": "Against 16 measured energies of NH₃ and small organic molecules on Cu, Ag, Au and Pt, r²SCAN+rVV10 failed our check. It missed them by 0.22 eV on average (31% of their mean), always binding too strongly, and changes between like cases by 0.22 eV (42%). The other methods' errors in the energies were 11% in rev-vdW-DF2, 34% in vdW-DF2 and 55% in RPBE (4 cases). None of those adsorbates had Si. Against the RPA on its own structures, on Cu, Ru, Mo and TiN, r²SCAN+rVV10 bound molecules more strongly by 0.42 eV on average (44%, in 38 cases), and atoms and radicals by 0.45 eV (12%, in 17). rev-vdW-DF2 did so by 21% and 13%. In 70 random cases, two searches that were at least as thorough as this one differed by over 0.05 eV in five (by up to 1.2 eV, or about 50%), and in a sixth only one of them found a minimum with the molecule whole. So a lower structure is missed in a few per cent or more. In 25 cases, 1.3 to 2 times the area moved the energy by 0.02 eV on average (1%), and 0.19 at most. On ten metallic faces two more held layers moved CO's and O's energies by 0.06 eV on average (2%), and by 0.13 at most."}, "adsorption_energy_eV": {"RPA": -0.66, "r²SCAN+rVV10": -1.06, "rev-vdW-DF2": -0.84, "vdW-DF2": -0.5}, "agreement": "All the methods agree on the sign.", "structure": {"about": "In Å, from the slab's nearest atom, with z along the outward normal.", "cell_ang": [[10.951, 0.0, 0.0], [-3.65, 10.325, 0.0], [0.0, 0.0, 28.0]], "adsorbate": ["Si -0.15 -0.99 3.49", "C 0.91 -2.41 2.96", "H 1.02 -3.12 3.79", "H 1.91 -2.09 2.67", "H 0.45 -3.02 2.15", "C 0.63 -0.27 5.03", "H -0.01 0.42 5.58", "H 0.88 -1.09 5.71", "H 1.56 0.25 4.79", "C -1.92 -1.47 3.78", "H -2.00 -2.15 4.63", "H -2.35 -1.97 2.91", "H -2.54 -0.59 3.99", "C -0.35 1.57 2.76", "O -0.12 0.23 2.28", "H -0.71 1.56 3.79", "H -1.16 2.03 2.16", "H 0.57 2.15 2.68"], "nearest_atoms_of_the_slab": ["W 0.00 0.00 0.00", "W 0.90 -2.60 -0.11", "W -0.92 2.60 -0.13", "W 1.84 2.60 -0.14", "W -1.85 -2.60 -0.14", "W 3.65 -2.58 -0.13", "W -0.92 -5.18 -0.12", "W -3.66 2.57 -0.12", "W 1.82 -5.17 -0.13", "W -2.76 -0.02 -0.14", "W 2.75 0.02 -0.13", "W -4.58 -2.59 -0.11"]}, "run_times": ["the RPA on PBEsol's orbitals, in the DFT code, 2 runs (64 to 82 atoms): 336 to 353 s each on one H100.", "the RPA on PBEsol's orbitals, for the free adsorbate, in the DFT code (18 atoms): 50 s on one H100."]}